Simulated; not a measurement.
{"material": "monolayer GaSe on Pb(111)", "family": "contacts to monolayer semiconductors", "design": {"channel": "GaSe", "contact": "Pb", "face": null}, "system": "monolayer GaSe on Pb(111)", "channel": "GaSe", "contact": "Pb", "contact_structure": "fcc", "contact_face": "(111)", "method": "One unstrained sheet on a slab of the contact, relaxed in r²SCAN+rVV10 by our DFT code, with 0.1 eV of Gaussian smearing, from a structure that the learned potential PET-MAD had chosen and relaxed. The free sheet's HSE06 band edges, with spin–orbit shifts from r²SCAN in VASP, are placed by the electrostatic potential at the sheet's innermost atoms. The values are the cells' weighted mean.", "check_against_measurements": {"summary": "Against published spectra of 18 monolayers on clean conductors (such as those of Bruix et al.), hole barriers were 0.20 eV off (root mean square, and 0.64 at worst), and the change from one channel to another 0.13 eV off, while three monolayer transistors' electron barriers (Xing et al. and Liu et al.) were 0.16 to 0.63 eV under the calculated ones. The change from one contact to another is much less sure: in those spectra it was 0.23 eV off, no better than predicting no change (0.20), and in devices, mostly of thicker flakes that were calculated as one sheet, it was 0.34 eV off against 0.42, a gain that rests on one laboratory's series, with only 5 of 14 large calculated changes measured at half their size or more. One more measured contact gave no result, as its relaxation didn't settle. A later comparison, with one spectrum each of MoSSe, WSSe, PtTe₂, phosphorene, arsenene and PbI₂ (such as that of Sakano et al.), was worse: their hole barriers were 0.38 eV off (0.73 for phosphorene), and a change of channel 0.41 eV, against 0.73 for predicting none. Beyond those, only the dichalcogenides of Mo and W, PtSe₂, InSe and GaSe were compared. The other properties, the metallic compounds and most of the other contacts weren't.", "properties": {"electron barrier": {"bar": "missed, with an error of 0.23 eV in a change of contact in spectra, against 0.20 for predicting no change, though it met the bar in devices and, over all the spectra, for a change of channel", "least_change_taken_as_resolved": "0.45 eV"}, "hole barrier": {"bar": "missed, with an error of 0.23 eV in a change of contact in spectra, against 0.20 for predicting no change, though it met the bar in devices and, over all the spectra, for a change of channel", "least_change_taken_as_resolved": "0.45 eV"}}, "failed": {"a barrier's change between two contacts, against spectra": "an error in a change of 0.23 eV, against a bar of 0.40 and 0.20 for predicting no change, though it beat that against devices"}}, "limits": "This is an ideal, clean and static contact to an undoped sheet, unlike a metal that is evaporated straight onto one. The free sheet's edges are moved rigidly, which leaves out the contact's screening of the gap and the mixing of their states. Barriers read from transistors can be far lower. Only pure Fe, Co and Ni have spin, and no charge density wave is looked for, though a contact's free top layer can relax into one. The sheet can shift one thin slab's work function by up to about 0.3 eV.", "definitions": "The electron barrier is the sheet's conduction edge less the Fermi level, and the hole barrier the Fermi level less its valence edge. The spacing is between the two facing planes of atoms. The work of separation parts the two without letting either relax.", "free_sheet": {"structure": "GaSe type", "lattice_A": [3.75, 3.75], "ionisation_energy_eV": 6.312, "electron_affinity_eV": 3.324}, "values": {"electron_barrier_eV": 0.59, "hole_barrier_eV": 2.398, "work_function_of_slab_underside_eV": 3.819, "vacuum_level_change_on_adding_sheet_eV": 0.106, "rigid_work_of_separation_J_per_m2": 0.306, "spacing_between_outer_planes_A": 3.49}, "cells": [{"contact_thickness": "4 planes", "contact_strains": [0.0408, -0.0365], "area_A2": 170.52, "weight": 0.5, "values": {"electron_barrier_eV": 0.687, "hole_barrier_eV": 2.301, "work_function_of_slab_underside_eV": 3.969, "vacuum_level_change_on_adding_sheet_eV": 0.053, "rigid_work_of_separation_J_per_m2": 0.28, "spacing_between_outer_planes_A": 3.563}, "largest_force_eV_per_A": 0.04, "structure_from_learned_potential": {"cell_A": [[-11.251, -6.496, 0.0], [3.75, -12.991, 0.0], [0.0, 0.0, 30.859]], "symbols": ["Ga", "Ga", "Se", "Se", "Ga", "Ga", "Se", "Se", "Ga", "Ga", "Se", "Se", "Ga", "Ga", "Se", "Se", "Ga", "Ga", "Se", "Se", "Ga", "Ga", "Se", "Se", "Ga", "Ga", "Se", "Se", "Ga", "Ga", "Se", "Se", "Ga", "Ga", "Se", "Se", "Ga", "Ga", "Se", "Se", "Ga", "Ga", "Se", "Se", "Ga", "Ga", "Se", "Se", "Ga", "Ga", "Se", "Se", "Ga", "Ga", "Se", "Se", "Pb", "Pb", "Pb", "Pb", "Pb", "Pb", "Pb", "Pb", "Pb", "Pb", "Pb", "Pb", "Pb", "Pb", "Pb", "Pb", "Pb", "Pb", "Pb", "Pb", "Pb", "Pb", "Pb", "Pb", "Pb", "Pb", "Pb", "Pb", "Pb", "Pb", "Pb", "Pb", "Pb", "Pb", "Pb", "Pb", "Pb", "Pb", "Pb", "Pb", "Pb", "Pb", "Pb", "Pb", "Pb", "Pb", "Pb", "Pb", "Pb", "Pb", "Pb", "Pb", "Pb", "Pb", "Pb", "Pb", "Pb", "Pb", "Pb", "Pb", "Pb", "Pb", "Pb", "Pb"], "positions_A": [[-14.8, -21.582, 22.685], [-14.795, -21.586, 20.236], [-14.801, -19.414, 23.847], [-14.8, -19.421, 19.053], [-16.677, -18.332, 22.676], [-16.679, -18.336, 20.228], [-16.672, -16.169, 23.852], [-16.671, -16.168, 19.049], [-18.548, -15.087, 22.686], [-18.544, -15.09, 20.238], [-18.547, -12.921, 23.857], [-18.547, -12.919, 19.07], [-12.926, -18.331, 22.683], [-12.93, -18.332, 20.234], [-12.924, -16.167, 23.854], [-12.923, -16.169, 19.049], [-14.799, -15.086, 22.684], [-14.798, -15.087, 20.235], [-14.798, -12.921, 23.856], [-14.794, -12.922, 19.054], [-16.672, -11.838, 22.691], [-16.665, -11.839, 20.243], [-16.676, -9.672, 23.859], [-16.67, -9.678, 19.055], [-9.177, -18.331, 22.692], [-9.181, -18.334, 20.241], [-9.175, -16.164, 23.853], [-9.179, -16.171, 19.06], [-11.052, -15.083, 22.685], [-11.056, -15.084, 20.236], [-11.048, -12.919, 23.855], [-11.049, -12.918, 19.052], [-12.924, -11.837, 22.688], [-12.921, -11.841, 20.241], [-12.924, -9.672, 23.859], [-12.922, -9.672, 19.062], [-14.801, -8.591, 22.693], [-14.799, -8.598, 20.244], [-14.802, -6.423, 23.855], [-14.801, -6.431, 19.066], [-7.301, -15.083, 22.683], [-7.302, -15.085, 20.233], [-7.298, -12.918, 23.851], [-7.303, -12.923, 19.046], [-9.174, -11.836, 22.685], [-9.174, -11.842, 20.237], [-9.172, -9.672, 23.856], [-9.171, -9.672, 19.06], [-11.049, -8.59, 22.693], [-11.046, -8.596, 20.243], [-11.051, -6.423, 23.858], [-11.046, -6.424, 19.079], [-9.173, -5.34, 22.698], [-9.169, -5.338, 20.25], [-9.176, -3.172, 23.856], [-9.174, -3.18, 19.06], [-7.624, -7.281, 15.588], [-5.044, -4.829, 15.573], [-2.486, -2.375, 15.584], [0.111, 0.039, 15.603], [-6.687, -10.519, 15.59], [-4.104, -8.081, 15.576], [-1.528, -5.628, 15.568], [1.042, -3.204, 15.585], [-5.74, -13.763, 15.588], [-3.166, -11.32, 15.581], [-0.584, -8.877, 15.574], [1.997, -6.453, 15.584], [-4.793, -17.017, 15.588], [-2.231, -14.559, 15.581], [0.355, -12.113, 15.596], [2.952, -9.7, 15.589], [-9.219, -5.954, 12.828], [-2.891, -16.51, 12.828], [-0.312, -14.074, 12.828], [2.266, -11.638, 12.828], [-8.282, -9.202, 12.828], [-5.704, -6.766, 12.828], [-3.125, -4.33, 12.828], [-0.547, -1.895, 12.828], [-7.344, -12.45, 12.828], [-4.766, -10.014, 12.828], [-2.188, -7.578, 12.828], [0.391, -5.142, 12.828], [-6.407, -15.698, 12.828], [-3.828, -13.262, 12.828], [-1.25, -10.826, 12.828], [1.328, -8.39, 12.828], [-6.954, -17.592, 9.743], [-4.375, -15.156, 9.743], [-1.797, -12.721, 9.743], [0.781, -10.285, 9.743], [-9.766, -7.849, 9.743], [-7.188, -5.413, 9.743], [-4.61, -2.977, 9.743], [1.719, -13.532, 9.743], [-8.829, -11.097, 9.743], [-6.25, -8.661, 9.743], [-3.672, -6.225, 9.743], [-1.094, -3.789, 9.743], [-7.891, -14.344, 9.743], [-5.313, -11.909, 9.743], [-2.734, -9.473, 9.743], [-0.156, -7.037, 9.743], [2.813, -9.743, 7.0], [-5.86, -13.803, 7.0], [-3.282, -11.367, 7.0], [-0.703, -8.932, 7.0], [0.0, 0.0, 7.0], [-4.922, -17.051, 7.0], [-2.344, -14.615, 7.0], [0.234, -12.179, 7.0], [0.938, -3.248, 7.0], [-7.735, -7.308, 7.0], [-5.157, -4.872, 7.0], [-2.578, -2.436, 7.0], [1.875, -6.496, 7.0], [-6.797, -10.555, 7.0], [-4.219, -8.12, 7.0], [-1.641, -5.684, 7.0]]}, "structure_after_dft": {"cell_A": [[-11.251, -6.496, 0.0], [3.75, -12.991, 0.0], [0.0, 0.0, 30.859]], "symbols": ["Ga", "Ga", "Se", "Se", "Ga", "Ga", "Se", "Se", "Ga", "Ga", "Se", "Se", "Ga", "Ga", "Se", "Se", "Ga", "Ga", "Se", "Se", "Ga", "Ga", "Se", "Se", "Ga", "Ga", "Se", "Se", "Ga", "Ga", "Se", "Se", "Ga", "Ga", "Se", "Se", "Ga", "Ga", "Se", "Se", "Ga", "Ga", "Se", "Se", "Ga", "Ga", "Se", "Se", "Ga", "Ga", "Se", "Se", "Ga", "Ga", "Se", "Se", "Pb", "Pb", "Pb", "Pb", "Pb", "Pb", "Pb", "Pb", "Pb", "Pb", "Pb", "Pb", "Pb", "Pb", "Pb", "Pb", "Pb", "Pb", "Pb", "Pb", "Pb", "Pb", "Pb", "Pb", "Pb", "Pb", "Pb", "Pb", "Pb", "Pb", "Pb", "Pb", "Pb", "Pb", "Pb", "Pb", "Pb", "Pb", "Pb", "Pb", "Pb", "Pb", "Pb", "Pb", "Pb", "Pb", "Pb", "Pb", "Pb", "Pb", "Pb", "Pb", "Pb", "Pb", "Pb", "Pb", "Pb", "Pb", "Pb", "Pb", "Pb", "Pb", "Pb", "Pb"], "positions_A": [[-14.8, -21.583, 22.68], [-14.8, -21.582, 20.251], [-14.802, -19.416, 23.835], [-14.802, -19.422, 19.073], [-16.676, -18.336, 22.67], [-16.678, -18.336, 20.239], [-16.671, -16.172, 23.833], [-16.674, -16.169, 19.071], [-18.547, -15.088, 22.678], [-18.544, -15.089, 20.249], [-18.546, -12.924, 23.84], [-18.549, -12.919, 19.091], [-12.927, -18.335, 22.674], [-12.932, -18.334, 20.244], [-12.924, -16.17, 23.833], [-12.926, -16.17, 19.074], [-14.798, -15.086, 22.672], [-14.8, -15.086, 20.243], [-14.797, -12.925, 23.842], [-14.798, -12.919, 19.077], [-16.67, -11.84, 22.682], [-16.669, -11.839, 20.253], [-16.677, -9.675, 23.842], [-16.676, -9.675, 19.082], [-9.177, -18.334, 22.687], [-9.181, -18.335, 20.26], [-9.176, -16.165, 23.836], [-9.178, -16.173, 19.085], [-11.052, -15.083, 22.674], [-11.054, -15.082, 20.245], [-11.047, -12.921, 23.84], [-11.05, -12.919, 19.072], [-12.924, -11.839, 22.682], [-12.922, -11.841, 20.253], [-12.925, -9.675, 23.845], [-12.922, -9.672, 19.087], [-14.8, -8.595, 22.683], [-14.801, -8.597, 20.255], [-14.805, -6.427, 23.839], [-14.801, -6.43, 19.089], [-7.3, -15.084, 22.676], [-7.302, -15.082, 20.246], [-7.299, -12.919, 23.834], [-7.302, -12.922, 19.067], [-9.176, -11.839, 22.673], [-9.173, -11.841, 20.243], [-9.17, -9.676, 23.838], [-9.172, -9.67, 19.081], [-11.049, -8.595, 22.685], [-11.046, -8.596, 20.258], [-11.05, -6.427, 23.841], [-11.049, -6.425, 19.104], [-9.172, -5.341, 22.688], [-9.169, -5.338, 20.261], [-9.177, -3.174, 23.841], [-9.177, -3.178, 19.083], [-7.652, -7.298, 15.522], [-5.067, -4.839, 15.514], [-2.507, -2.384, 15.519], [0.077, 0.031, 15.518], [-6.716, -10.536, 15.52], [-4.132, -8.088, 15.518], [-1.554, -5.638, 15.515], [1.01, -3.217, 15.518], [-5.748, -13.777, 15.522], [-3.191, -11.32, 15.522], [-0.6, -8.881, 15.515], [1.977, -6.463, 15.517], [-4.817, -17.039, 15.51], [-2.25, -14.567, 15.524], [0.323, -12.12, 15.522], [2.934, -9.704, 15.517], [-9.219, -5.954, 12.784], [-2.891, -16.51, 12.784], [-0.312, -14.074, 12.784], [2.266, -11.638, 12.784], [-8.282, -9.202, 12.784], [-5.704, -6.766, 12.784], [-3.125, -4.33, 12.784], [-0.547, -1.895, 12.784], [-7.344, -12.45, 12.784], [-4.766, -10.014, 12.784], [-2.188, -7.578, 12.784], [0.391, -5.142, 12.784], [-6.407, -15.698, 12.784], [-3.828, -13.262, 12.784], [-1.25, -10.826, 12.784], [1.328, -8.39, 12.784], [-6.954, -17.592, 9.781], [-4.375, -15.156, 9.781], [-1.797, -12.721, 9.781], [0.781, -10.285, 9.781], [-9.766, -7.849, 9.781], [-7.188, -5.413, 9.781], [-4.61, -2.977, 9.781], [1.719, -13.532, 9.781], [-8.829, -11.097, 9.781], [-6.25, -8.661, 9.781], [-3.672, -6.225, 9.781], [-1.094, -3.789, 9.781], [-7.891, -14.344, 9.781], [-5.313, -11.909, 9.781], [-2.734, -9.473, 9.781], [-0.156, -7.037, 9.781], [2.813, -9.743, 7.048], [-5.86, -13.803, 7.048], [-3.282, -11.367, 7.048], [-0.703, -8.932, 7.048], [0.0, 0.0, 7.048], [-4.922, -17.051, 7.048], [-2.344, -14.615, 7.048], [0.234, -12.179, 7.048], [0.938, -3.248, 7.048], [-7.735, -7.308, 7.048], [-5.157, -4.872, 7.048], [-2.578, -2.436, 7.048], [1.875, -6.496, 7.048], [-6.797, -10.555, 7.048], [-4.219, -8.12, 7.048], [-1.641, -5.684, 7.048]]}}, {"contact_thickness": "5 planes", "contact_strains": [0.0408, -0.0365], "area_A2": 170.52, "weight": 0.5, "values": {"electron_barrier_eV": 0.494, "hole_barrier_eV": 2.494, "work_function_of_slab_underside_eV": 3.67, "vacuum_level_change_on_adding_sheet_eV": 0.159, "rigid_work_of_separation_J_per_m2": 0.332, "spacing_between_outer_planes_A": 3.418}, "largest_force_eV_per_A": 0.012, "structure_from_learned_potential": {"cell_A": [[-11.251, -6.496, 0.0], [3.75, -12.991, 0.0], [0.0, 0.0, 33.66]], "symbols": ["Ga", "Ga", "Se", "Se", "Ga", "Ga", "Se", "Se", "Ga", "Ga", "Se", "Se", "Ga", "Ga", "Se", "Se", "Ga", "Ga", "Se", "Se", "Ga", "Ga", "Se", "Se", "Ga", "Ga", "Se", "Se", "Ga", "Ga", "Se", "Se", "Ga", "Ga", "Se", "Se", "Ga", "Ga", "Se", "Se", "Ga", "Ga", "Se", "Se", "Ga", "Ga", "Se", "Se", "Ga", "Ga", "Se", "Se", "Ga", "Ga", "Se", "Se", "Pb", "Pb", "Pb", "Pb", "Pb", "Pb", "Pb", "Pb", "Pb", "Pb", "Pb", "Pb", "Pb", "Pb", "Pb", "Pb", "Pb", "Pb", "Pb", "Pb", "Pb", "Pb", "Pb", "Pb", "Pb", "Pb", "Pb", "Pb", "Pb", "Pb", "Pb", "Pb", "Pb", "Pb", "Pb", "Pb", "Pb", "Pb", "Pb", "Pb", "Pb", "Pb", "Pb", "Pb", "Pb", "Pb", "Pb", "Pb", "Pb", "Pb", "Pb", "Pb", "Pb", "Pb", "Pb", "Pb", "Pb", "Pb", "Pb", "Pb", "Pb", "Pb", "Pb", "Pb", "Pb", "Pb", "Pb", "Pb", "Pb", "Pb", "Pb", "Pb", "Pb", "Pb", "Pb", "Pb", "Pb", "Pb", "Pb", "Pb"], "positions_A": [[-7.42, -23.678, 25.491], [-7.414, -23.677, 23.043], [-7.42, -21.511, 26.651], [-7.416, -21.519, 21.85], [-9.295, -20.43, 25.481], [-9.293, -20.432, 23.031], [-9.294, -18.266, 26.652], [-9.296, -18.269, 21.845], [-11.17, -17.183, 25.488], [-11.168, -17.191, 23.039], [-11.168, -15.019, 26.66], [-11.161, -15.017, 21.871], [-5.544, -20.431, 25.483], [-5.543, -20.434, 23.034], [-5.545, -18.266, 26.651], [-5.544, -18.267, 21.852], [-7.421, -17.185, 25.484], [-7.423, -17.188, 23.035], [-7.417, -15.021, 26.657], [-7.414, -15.021, 21.856], [-9.292, -13.936, 25.496], [-9.281, -13.936, 23.048], [-9.295, -11.769, 26.66], [-9.291, -11.776, 21.862], [-1.796, -20.43, 25.492], [-1.798, -20.437, 23.044], [-1.796, -18.264, 26.657], [-1.797, -18.268, 21.868], [-3.67, -17.181, 25.49], [-3.678, -17.179, 23.041], [-3.667, -15.016, 26.657], [-3.667, -15.017, 21.852], [-5.544, -13.936, 25.491], [-5.541, -13.94, 23.042], [-5.545, -11.771, 26.658], [-5.544, -11.774, 21.859], [-7.421, -10.687, 25.494], [-7.415, -10.693, 23.046], [-7.422, -8.521, 26.657], [-7.416, -8.528, 21.857], [0.078, -17.181, 25.492], [0.073, -17.177, 23.045], [0.082, -15.013, 26.653], [0.078, -15.018, 21.854], [-1.794, -13.932, 25.488], [-1.797, -13.934, 23.039], [-1.793, -11.768, 26.658], [-1.796, -11.766, 21.854], [-3.67, -10.687, 25.496], [-3.67, -10.698, 23.048], [-3.67, -8.521, 26.66], [-3.664, -8.525, 21.874], [-1.793, -7.439, 25.497], [-1.788, -7.442, 23.05], [-1.795, -5.271, 26.658], [-1.797, -5.274, 21.874], [-7.6, -7.249, 18.436], [-4.995, -4.808, 18.437], [-2.422, -2.401, 18.442], [0.14, 0.057, 18.438], [-6.655, -10.503, 18.42], [-4.095, -8.054, 18.437], [-1.472, -5.649, 18.446], [1.092, -3.19, 18.431], [-5.716, -13.76, 18.406], [-3.142, -11.31, 18.426], [-0.58, -8.901, 18.458], [2.02, -6.451, 18.423], [-4.775, -17.001, 18.424], [-2.196, -14.563, 18.419], [0.38, -12.142, 18.433], [2.943, -9.693, 18.432], [-9.219, -5.954, 15.657], [-2.891, -16.51, 15.657], [-0.312, -14.074, 15.657], [2.266, -11.638, 15.657], [-8.282, -9.202, 15.657], [-5.704, -6.766, 15.657], [-3.125, -4.33, 15.657], [-0.547, -1.895, 15.657], [-7.344, -12.45, 15.657], [-4.766, -10.014, 15.657], [-2.188, -7.578, 15.657], [0.391, -5.142, 15.657], [-6.407, -15.698, 15.657], [-3.828, -13.262, 15.657], [-1.25, -10.826, 15.657], [1.328, -8.39, 15.657], [-6.954, -17.592, 12.725], [-4.375, -15.156, 12.725], [-1.797, -12.721, 12.725], [0.781, -10.285, 12.725], [-9.766, -7.849, 12.725], [-7.188, -5.413, 12.725], [-4.61, -2.977, 12.725], [1.719, -13.532, 12.725], [-8.829, -11.097, 12.725], [-6.25, -8.661, 12.725], [-3.672, -6.225, 12.725], [-1.094, -3.789, 12.725], [-7.891, -14.344, 12.725], [-5.313, -11.909, 12.725], [-2.734, -9.473, 12.725], [-0.156, -7.037, 12.725], [2.813, -9.743, 9.766], [-5.86, -13.803, 9.766], [-3.282, -11.367, 9.766], [-0.703, -8.932, 9.766], [0.0, 0.0, 9.766], [-4.922, -17.051, 9.766], [-2.344, -14.615, 9.766], [0.234, -12.179, 9.766], [0.938, -3.248, 9.766], [-7.735, -7.308, 9.766], [-5.157, -4.872, 9.766], [-2.578, -2.436, 9.766], [1.875, -6.496, 9.766], [-6.797, -10.555, 9.766], [-4.219, -8.12, 9.766], [-1.641, -5.684, 9.766], [1.328, -8.39, 7.0], [-7.344, -12.45, 7.0], [-4.766, -10.014, 7.0], [-2.188, -7.578, 7.0], [2.266, -11.638, 7.0], [-6.407, -15.698, 7.0], [-3.828, -13.262, 7.0], [-1.25, -10.826, 7.0], [-0.547, -1.895, 7.0], [-9.219, -5.954, 7.0], [-2.891, -16.51, 7.0], [-0.312, -14.074, 7.0], [0.391, -5.142, 7.0], [-8.282, -9.202, 7.0], [-5.704, -6.766, 7.0], [-3.125, -4.33, 7.0]]}, "structure_after_dft": {"cell_A": [[-11.251, -6.496, 0.0], [3.75, -12.991, 0.0], [0.0, 0.0, 33.66]], "symbols": ["Ga", "Ga", "Se", "Se", "Ga", "Ga", "Se", "Se", "Ga", "Ga", "Se", "Se", "Ga", "Ga", "Se", "Se", "Ga", "Ga", "Se", "Se", "Ga", "Ga", "Se", "Se", "Ga", "Ga", "Se", "Se", "Ga", "Ga", "Se", "Se", "Ga", "Ga", "Se", "Se", "Ga", "Ga", "Se", "Se", "Ga", "Ga", "Se", "Se", "Ga", "Ga", "Se", "Se", "Ga", "Ga", "Se", "Se", "Ga", "Ga", "Se", "Se", "Pb", "Pb", "Pb", "Pb", "Pb", "Pb", "Pb", "Pb", "Pb", "Pb", "Pb", "Pb", "Pb", "Pb", "Pb", "Pb", "Pb", "Pb", "Pb", "Pb", "Pb", "Pb", "Pb", "Pb", "Pb", "Pb", "Pb", "Pb", "Pb", "Pb", "Pb", "Pb", "Pb", "Pb", "Pb", "Pb", "Pb", "Pb", "Pb", "Pb", "Pb", "Pb", "Pb", "Pb", "Pb", "Pb", "Pb", "Pb", "Pb", "Pb", "Pb", "Pb", "Pb", "Pb", "Pb", "Pb", "Pb", "Pb", "Pb", "Pb", "Pb", "Pb", "Pb", "Pb", "Pb", "Pb", "Pb", "Pb", "Pb", "Pb", "Pb", "Pb", "Pb", "Pb", "Pb", "Pb", "Pb", "Pb", "Pb", "Pb"], "positions_A": [[-7.418, -23.677, 25.364], [-7.415, -23.671, 22.933], [-7.423, -21.51, 26.516], [-7.424, -21.517, 21.742], [-9.296, -20.43, 25.349], [-9.297, -20.428, 22.914], [-9.291, -18.266, 26.512], [-9.294, -18.265, 21.735], [-11.167, -17.186, 25.356], [-11.164, -17.19, 22.923], [-11.164, -15.022, 26.52], [-11.165, -15.014, 21.77], [-5.546, -20.435, 25.352], [-5.549, -20.436, 22.918], [-5.546, -18.269, 26.512], [-5.545, -18.272, 21.741], [-7.417, -17.185, 25.348], [-7.419, -17.187, 22.914], [-7.415, -15.024, 26.517], [-7.416, -15.017, 21.748], [-9.289, -13.937, 25.363], [-9.282, -13.934, 22.932], [-9.294, -11.772, 26.523], [-9.294, -11.769, 21.762], [-1.797, -20.435, 25.367], [-1.8, -20.441, 22.937], [-1.797, -18.266, 26.519], [-1.796, -18.273, 21.772], [-3.672, -17.183, 25.356], [-3.68, -17.184, 22.924], [-3.668, -15.02, 26.518], [-3.671, -15.02, 21.749], [-5.542, -13.936, 25.358], [-5.543, -13.937, 22.925], [-5.544, -11.774, 26.525], [-5.542, -11.772, 21.752], [-7.418, -10.691, 25.364], [-7.414, -10.693, 22.932], [-7.425, -8.525, 26.522], [-7.418, -8.53, 21.755], [0.079, -17.179, 25.366], [0.073, -17.175, 22.935], [0.081, -15.012, 26.517], [0.075, -15.019, 21.75], [-1.796, -13.934, 25.356], [-1.799, -13.934, 22.923], [-1.79, -11.771, 26.52], [-1.792, -11.769, 21.749], [-3.669, -10.692, 25.365], [-3.667, -10.7, 22.933], [-3.67, -8.526, 26.524], [-3.666, -8.526, 21.777], [-1.792, -7.442, 25.372], [-1.79, -7.442, 22.943], [-1.795, -5.272, 26.522], [-1.797, -5.275, 21.78], [-7.636, -7.229, 18.342], [-5.044, -4.799, 18.336], [-2.442, -2.396, 18.341], [0.109, 0.046, 18.349], [-6.701, -10.488, 18.332], [-4.133, -8.05, 18.34], [-1.525, -5.647, 18.339], [1.062, -3.203, 18.338], [-5.77, -13.744, 18.328], [-3.199, -11.31, 18.333], [-0.622, -8.903, 18.344], [1.974, -6.462, 18.334], [-4.827, -16.98, 18.336], [-2.233, -14.553, 18.331], [0.333, -12.148, 18.342], [2.895, -9.709, 18.342], [-9.219, -5.954, 15.662], [-2.891, -16.51, 15.662], [-0.312, -14.074, 15.662], [2.266, -11.638, 15.662], [-8.282, -9.202, 15.662], [-5.704, -6.766, 15.662], [-3.125, -4.33, 15.662], [-0.547, -1.895, 15.662], [-7.344, -12.45, 15.662], [-4.766, -10.014, 15.662], [-2.188, -7.578, 15.662], [0.391, -5.142, 15.662], [-6.407, -15.698, 15.662], [-3.828, -13.262, 15.662], [-1.25, -10.826, 15.662], [1.328, -8.39, 15.662], [-6.954, -17.592, 12.816], [-4.375, -15.156, 12.816], [-1.797, -12.721, 12.816], [0.781, -10.285, 12.816], [-9.766, -7.849, 12.816], [-7.188, -5.413, 12.816], [-4.61, -2.977, 12.816], [1.719, -13.532, 12.816], [-8.829, -11.097, 12.816], [-6.25, -8.661, 12.816], [-3.672, -6.225, 12.816], [-1.094, -3.789, 12.816], [-7.891, -14.344, 12.816], [-5.313, -11.909, 12.816], [-2.734, -9.473, 12.816], [-0.156, -7.037, 12.816], [2.813, -9.743, 9.918], [-5.86, -13.803, 9.918], [-3.282, -11.367, 9.918], [-0.703, -8.932, 9.918], [0.0, 0.0, 9.918], [-4.922, -17.051, 9.918], [-2.344, -14.615, 9.918], [0.234, -12.179, 9.918], [0.938, -3.248, 9.918], [-7.735, -7.308, 9.918], [-5.157, -4.872, 9.918], [-2.578, -2.436, 9.918], [1.875, -6.496, 9.918], [-6.797, -10.555, 9.918], [-4.219, -8.12, 9.918], [-1.641, -5.684, 9.918], [1.328, -8.39, 7.253], [-7.344, -12.45, 7.253], [-4.766, -10.014, 7.253], [-2.188, -7.578, 7.253], [2.266, -11.638, 7.253], [-6.407, -15.698, 7.253], [-3.828, -13.262, 7.253], [-1.25, -10.826, 7.253], [-0.547, -1.895, 7.253], [-9.219, -5.954, 7.253], [-2.891, -16.51, 7.253], [-0.312, -14.074, 7.253], [0.391, -5.142, 7.253], [-8.282, -9.202, 7.253], [-5.704, -6.766, 7.253], [-3.125, -4.33, 7.253]]}}], "run_times": ["starting structure from the learned potential PET-MAD, 2 runs (120 to 136 atoms): 31 to 32 s each on 16 vCPUs (Intel Xeon).", "r²SCAN+rVV10 relaxation in our DFT code, 2 runs (120 to 136 atoms): 408 to 809 s each on 60 vCPUs (AMD EPYC).", "r²SCAN+rVV10 single point in our DFT code, 2 runs (120 to 136 atoms): 208 to 244 s each on 60 vCPUs (AMD EPYC).", "r²SCAN+rVV10 single points on the whole and its two parts in our DFT code, 2 runs (120 to 136 atoms): 241 to 273 s each on 60 vCPUs (AMD EPYC)."]}